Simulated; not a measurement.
{"formula": "C20H30Cl2O2P2Pt", "space_group": "P-1", "property": "effective masses", "method": {"name": "r²SCAN+rVV10 without spin–orbit coupling or phonons, as the bare bands' conductivity masses, averaged over each edge's carriers at 300 K", "program": "The DFT code and BoltzTraP2 26.3.1"}, "notes": ["A carrier's mass is the harmonic mean over directions.", "The distance to the next band is the least at one k-point, among the states within 0.1 eV of the edge.", "Spin–orbit coupling on its heavy atoms can change the masses markedly.", "Values are capped at 50 mₑ. A heavier mass is only rough, and the interpolation's noise can make it far too light.", "Coordinates of k are in the reciprocal axes of the conventional cell.", "The remaining notes are on the crystal's structure and ground state.", "In a crystal of molecules, the gap in r²SCAN+rVV10 was typically 35 to 45% narrower than by G₀W₀ in our tests.", "With spin–orbit coupling a gap in r²SCAN+rVV10 is usually too narrow, so it needn't be nearer the real one than the gap without."], "caution": "Some of these results are doubtful; see the notes after them.", "structure": {"cell": {"a": 7.869, "b": 7.752, "c": 9.385, "alpha": 100.65, "beta": 102.79, "gamma": 97.73}, "sites": [["Pt", "1a", 0, 0, 0], ["H", "2i", 0.0228, 0.3709, 0.4888], ["H", "2i", 0.1026, 0.2978, 0.736], ["H", "2i", 0.1565, 0.7054, 0.8516], ["H", "2i", 0.1417, 0.4585, -0.0045], ["H", "2i", 0.1776, 0.6447, 0.2604], ["H", "2i", 0.2814, 0.0612, 0.7743], ["H", "2i", 0.3028, 0.9767, 0.3148], ["H", "2i", 0.2956, 0.3149, 0.9708], ["H", "2i", 0.282, 0.568, 0.4181], ["H", "2i", 0.3789, 0.9009, 0.5621], ["H", "2i", 0.3702, 0.5483, 0.0415], ["H", "2i", 0.4117, 0.6801, 0.3193], ["H", "2i", 0.4207, 0.5459, 0.7489], ["H", "2i", 0.4819, 0.2244, 0.1921], ["H", "2i", 0.4944, 0.3438, 0.376], ["C", "2i", 0.1049, 0.2714, 0.5056], ["C", "2i", 0.1488, 0.2285, 0.6448], ["C", "2i", 0.1621, 0.1828, 0.3862], ["C", "2i", 0.2488, 0.0964, 0.6661], ["C", "2i", 0.2613, 0.049, 0.4076], ["C", "2i", 0.2737, 0.4333, 0.0426], ["C", "2i", 0.3038, 0.0063, 0.5469], ["C", "2i", 0.2958, 0.41, 0.2035], ["C", "2i", 0.2897, 0.5858, 0.3067], ["C", "2i", 0.4729, 0.3524, 0.2588], ["P", "2i", 0.1061, 0.2398, 0.2054], ["O", "2i", 0.0446, 0.6406, 0.7806], ["Cl", "2i", 0.2791, 0.9235, 0.0265]], "relaxed_in": "r²SCAN+rVV10", "starting_structure": "a measured one from the Crystallography Open Database"}, "values": {"electron_mass_mₑ": 4.2, "electron_masses_by_direction_mₑ": {"at 14° from the normal to the bc plane": 2.5, "at 9° from c": 4.0, "at 6° from the normal to the ac plane": 17}, "electron_density_of_states_mass_mₑ": 6.1, "effective_density_of_conduction_states_at_300_K_per_cm3": 3.8e+20, "conduction_bottom_at": "near k = (0.12, −0.08, 0.2)", "distance_to_the_next_conduction_band_eV": 0.36, "hole_mass_mₑ": 12, "hole_masses_by_direction_mₑ": {"along a": 4.2, "at 12° from [01−1]": "over 50", "at 24° from the normal to the ac plane": "over 50"}, "hole_density_of_states_mass_mₑ": 12, "effective_density_of_valence_states_at_300_K_per_cm3": 1e+21, "valence_top_at": "zone-boundary point k = (0.5, 0, 0)", "distance_to_the_next_valence_band_eV": 0.13}, "ground_state": {"method": "r²SCAN+rVV10", "program": "dft", "energy_above_hull_meV_per_atom": 99, "magnetic_order": "none"}, "notes_on_the_results": {"notes": ["Holes, whose edge lies at the zone-boundary point k = (0.5, 0, 0): 4.20 mₑ along a, 460 at 12° from [01−1] and 770 at 24° from the normal to the ac plane, with a harmonic mean of 12.4. Their density-of-states mass, with all bands and valleys, is 11.9 mₑ. At the edge's own wavevector, the next band lies 0.46 eV lower. Among the states within 0.1 eV of the edge, that vertical distance falls to about 0.13 eV.", "HSE06 puts the valence top at zone-boundary point k = (0, 0.5, −0.5), so the holes' masses may differ from these.", "The remaining notes are on the crystal's structure and ground state.", "Its volume ends 7% smaller than in the measured structure from which it began. The calculation leaves out thermal and zero-point expansion."], "on_the_method": {"known_error": "We have no test on crystals of molecules or on bands as narrow as its electrons' and holes', whose masses depend strongly on the functional, and whose real carriers often hop as small polarons."}}, "run_times": {"this_property": ["r²SCAN+rVV10 single point with band energies, 6 runs (57 atoms, 18 k-points): from 12 s (bands at 1 k-point) to 1.7 min (bands at 320 k-points) on 16 vCPUs, summing to 4.7 min.", "BoltzTraP2, band interpolation and Boltzmann transport (57 atoms, 5 bands, 487 irreducible k-points): 4 s on 4 vCPUs (AMD EPYC).", "Together these used 76 vCPU-minutes."]}}